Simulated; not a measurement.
{"formula": "Nd2O2Se", "space_group": "P-3m1", "property": "vacancy", "of": {"defect": "Se vacancy", "charge": 0}, "method": {"name": "r²SCAN supercell, relaxed in a fixed cell", "program": "our DFT code", "known_error": "In 25 pure metals the vacancy's energy was 0.3 eV from the measured one on average and up to 1.1 eV off, and five vacancies other than O's in compounds with a gap were 0.2 to 1.1 eV too low; no alloy or metallic compound was checked, and of magnetic compounds only two oxides, whose O vacancies were 0.3 and 0.9 eV too high."}, "notes": ["It is in a supercell of 60 atoms that repeats every 10.7 Å.", "The 4f electrons of Nd are held in the core, so a vacancy's electrons or holes can't change their number here. If they do in the real crystal, the vacancy takes less energy.", "In the compound the chemical potential of Se is at most its element's, and wherever it is lower, the vacancy costs less by as much.", "Only the neutral defect was calculated, though in a crystal with a gap a charged one may cost less.", "The remaining notes are on the crystal's structure and ground state.", "Nd is calculated as trivalent, with its 4f electrons held in the core, so their moment and levels are left out. Its PAW file is pslibrary's, regenerated with an added f projector that was set by agreement with VASP.", "The gap in r²SCAN is usually too narrow, but the 4f levels that are left out, above all Pr's and Tb's, can really lie inside a wide gap, and make the real one narrower still."], "caution": "The crystal's structure or ground state is in some doubt; see the notes after the results.", "values": {"formation_energy_with_its_atom_put_in_its_element_eV": 4.85, "the_same_with_no_atom_moved_eV": 4.86, "element_as": "trigonal Se (space group P3_121)", "change_of_net_moment_without_4f_moments_muB": 0.0}, "structure": {"cell": {"a": 4.005, "c": 7.042}, "sites": [["Nd", "2d", "1/3", "2/3", 0.2885], ["O", "2d", "1/3", "2/3", 0.6255], ["Se", "1a", 0, 0, 0]], "relaxed_in": "r²SCAN", "starting_structure": "a measured one from the Crystallography Open Database"}, "ground_state": {"method": "r²SCAN", "program": "our DFT code", "energy_above_hull_meV_per_atom": 0, "magnetic_order_without_4f_moments": "none"}, "notes_on_the_results": {"notes": ["Relaxing moves the nearest atoms: 6 Nd by 0.01 Å inwards; 6 O by 0.01 Å inwards.", "The crystal's gap in r²SCAN is 2.51 eV, and the vacancy leaves 2.0 electrons in it, about 2.0 eV above the valence band.", "A learned potential (PET-OMat) gave DFT its first guess, and found no other low minimum by pushing the atoms around this vacancy.", "The remaining notes are on the crystal's structure and ground state.", "Learned potentials relaxed some other structures of this formula and put them higher, and DFT didn't calculate them, so one may still be lower."]}, "run_times": {"this_property": ["The learned potential PET-OMat, relaxations of a supercell with a vacancy (59 atoms, 1 defect position): 24 s on 16 vCPUs (Intel Xeon).", "Our DFT code, r²SCAN relaxation in a fixed cell, 2 runs (9 k-points): 14 s (60 atoms, 4 steps) and 18 s (59 atoms, 5 steps) on 16 vCPUs (AMD EPYC).", "Our DFT code, r²SCAN single point, 4 runs (59 atoms): from 11 s (9 k-points) to 19 s (9 k-points, spin-polarised) on 16 vCPUs (AMD EPYC), summing to 66 s.", "Our DFT code, r²SCAN single point, 2 runs (5 atoms): 6 s (108 k-points) and 8 s (324 k-points) on 4 vCPUs (AMD EPYC).", "Together these used 33 vCPU-minutes.", "Its runs, timed or not, include those on the perfect crystal, but not any shared ones behind its element's energy."]}}